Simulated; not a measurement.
{"material": "Os(0001) on AlF₃(10−10) (rhombohedral trifluoride structure)", "family": "metal films on oxides and halides", "design": {"metal": "Os(0001)", "substrate": "AlF3(10-10)"}, "interface": "Os(0001) on AlF₃(10−10) (rhombohedral trifluoride structure)", "metal_structure": "hcp", "model": "A clean film on a clean face, at 0 K. It is strained to a common cell with at least six of its atoms to a layer, and never to a smaller one or a multiple of that, even where the two lattices match, so it usually meets the face at many different sites. The work of adhesion is the work to part them, or twice the metal's surface energy if that is less. The contact angle follows from it by the Young–Dupré equation.", "method": "r²SCAN+rVV10 with PAW at 450 eV, in the DFT code. The learned potential PET-MAD searched for the face's reconstruction and the film's placing, and DFT relaxed the lowest that it found, with the ceramic's lower half held and the film's outer layers rigid. There is no dipole correction. Each material's crystal and surface energy, and an insulator's band edges, were calculated once beforehand, and aren't among this design's timed runs.", "check_against_measurements": {"summary": "The work of adhesion was compared with published wetting, mostly read at second hand (Harding 1970, Ogino 1973, Li 1992, Gladkikh 2015, and others). Nearly all is of liquid drops, whose works were divided by 0.78, the median ratio of the liquids' measured tensions to the calculated surface energies. On 46 pairs, changes were 0.73 J/m² off, against 0.84 for predicting none, but changes of substrate alone were no better than predicting none, and Fe, Co and Ni on silica came out about 1 J/m² too low. So the least change is supported only for a change of metal. A single contact angle, fitted to all pairs, does better, at 0.60. Pairs that reacted in the laboratory were left out, though some are allowed here, such as Ti on MgO. The angle was not scored, and the height and the barrier are unchecked. Three pairs that were found later, on Y₂O₃ and BaTiO₃, were missed by 0.4 to 0.6 J/m², and leave those figures nearly as they are. Only 16 of the listed crystals were compared, so the rest are unchecked, as are films of Sb, Bi and compounds.", "properties": {"work of adhesion": {"bar": "missed, with an error in a change of 0.73 J/m² where at most 0.45 was allowed, and 73% of signs right where 80% were needed", "least_change_taken_as_resolved": "0.8 J/m²"}}, "failed": {"a work of adhesion's change between two substrates": "an error in a change of 0.68 J/m², against a bar of 0.45 and 0.60 for predicting no change"}}, "work_of_adhesion_J_per_m2": 0.25, "work_to_part_J_per_m2": 0.25, "work_to_part_before_sides_relax_J_per_m2": 0.28, "work_to_part_by_PET_MAD_J_per_m2": 0.11, "given_back_as_sides_relax_J_per_m2": {"film": 0.0, "ceramic": 0.02}, "contact_angle_degrees": 159, "metal_surface_energy_J_per_m2": 3.64, "ceramic_surface_energy_mean_of_both_faces_J_per_m2": 1.28, "first_layer_above_highest_ceramic_atom_angstrom": 2.56, "first_layer_to_nearest_ceramic_atom": {"Os–F": {"least_angstrom": 2.61, "mean_angstrom": 3.4, "film_atoms": 18, "film_atoms_near_the_least": 3, "near_means_within_angstrom": 0.35}, "Os–Al": {"least_angstrom": 3.93, "mean_angstrom": 4.56, "film_atoms": 18, "film_atoms_near_the_least": 5, "near_means_within_angstrom": 0.35}}, "in_the_top_angstrom_of_a_cell_of_the_bare_face": "2 F", "area_angstrom2": 120.0, "film_principal_strains": [0.0167, 0.0153], "angle_as_laid_between_film_shortest_in_plane_bond_and_face_shortest_repeat_degrees": 30.0, "k_mesh": [5, 1, 1], "electron_barrier_with_HSE06_edges_eV": 2.94, "ceramic_HSE06_gap_on_its_mesh_eV": 10.71, "barrier_range_over_the_middle_atoms_eV": 0.67, "barrier_definition": "The bulk's HSE06 conduction edge, lined up on the electrostatic potential at the slab's middle atoms, less the slab's r²SCAN+rVV10 Fermi level. The range is the span of those atoms' line-ups. That span is between single sites of a thin, relaxed slab, and isn't the mean's error. In 173 test designs the innermost atoms alone moved the mean by at most about 0.25 eV.", "bulk_HSE06_and_r2SCAN_edges_seconds_on_16_CPUs": 45, "crystals": ["AlF₃ is indexed in R-3c, with a = 4.802 Å, c = 12.491 Å, as DFT relaxed it. It started from the Crystallography Open Database's entry 1000467, which PET-MAD relaxed first."], "structure_relaxed_by_PET_MAD": {"cell_angstrom": [[-1.723, 4.482, 0.0], [-23.319, -8.964, 0.0], [0.0, 0.0, 29.267]], "elements": ["F", "F", "F", "F", "F", "F", "Al", "Al", "Al", "Al", "F", "F", "F", "F", "F", "F", "F", "F", "F", "F", "F", "F", "Al", "Al", "Al", "Al", "F", "F", "F", "F", "F", "F", "F", "F", "F", "F", "F", "F", "Al", "Al", "Al", "Al", "F", "F", "F", "F", "F", "F", "F", "F", "F", "F", "F", "F", "Al", "Al", "Al", "Al", "F", "F", "F", "F", "F", "F", "F", "F", "F", "F", "F", "F", "Al", "Al", "Al", "Al", "F", "F", "F", "F", "F", "F", "F", "F", "F", "F", "F", "F", "Al", "Al", "Al", "Al", "F", "F", "F", "F", "F", "F", "Os", "Os", "Os", "Os", "Os", "Os", "Os", "Os", "Os", "Os", "Os", "Os", "Os", "Os", "Os", "Os", "Os", "Os", "Os", "Os", "Os", "Os", "Os", "Os", "Os", "Os", "Os", "Os", "Os", "Os", "Os", "Os", "Os", "Os", "Os", "Os", "Os", "Os", "Os", "Os", "Os", "Os", "Os", "Os", "Os", "Os", "Os", "Os", "Os", "Os", "Os", "Os", "Os", "Os", "Os", "Os", "Os", "Os", "Os", "Os", "Os", "Os", "Os", "Os", "Os", "Os", "Os", "Os", "Os", "Os", "Os", "Os"], "positions_angstrom": [[-9.545, -3.097, 5.5], [-21.205, -7.579, 5.5], [-5.054, 2.615, 5.503], [-16.714, -1.867, 5.503], [-7.877, 0.176, 6.797], [-19.537, -4.306, 6.797], [-4.026, -1.445, 6.904], [-15.685, -5.927, 6.904], [-11.508, 0.614, 6.903], [-23.168, -3.868, 6.903], [-1.625, 1.316, 6.797], [-13.285, -3.166, 6.797], [-11.884, -1.04, 6.922], [-23.544, -5.522, 6.922], [-5.413, -0.468, 6.921], [-17.072, -4.95, 6.921], [-6.192, 1.727, 7.905], [-17.852, -2.755, 7.905], [-10.993, -3.19, 7.902], [-22.653, -7.672, 7.902], [-3.051, -0.632, 8.058], [-14.711, -5.113, 8.058], [-0.953, 2.166, 8.077], [-12.613, -2.316, 8.077], [-6.809, -0.006, 8.078], [-18.469, -4.488, 8.078], [-10.241, 0.665, 8.059], [-21.901, -3.817, 8.059], [-7.124, -1.751, 8.369], [-18.784, -6.233, 8.369], [-2.355, 3.25, 8.37], [-14.015, -1.231, 8.37], [-1.512, 0.986, 9.309], [-13.172, -3.496, 9.309], [-8.015, 0.495, 9.309], [-19.675, -3.987, 9.309], [-11.724, -1.414, 9.477], [-23.383, -5.896, 9.477], [-7.773, -2.988, 9.477], [-19.433, -7.47, 9.477], [-1.943, -0.747, 9.477], [-13.603, -5.229, 9.477], [-5.545, -0.08, 9.477], [-17.205, -4.562, 9.477], [-4.12, 2.014, 9.749], [-15.78, -2.468, 9.749], [-9.263, -2.014, 9.749], [-20.922, -6.496, 9.749], [-10.147, 0.209, 10.608], [-21.81, -4.273, 10.604], [-3.284, -0.227, 10.606], [-14.952, -4.712, 10.606], [-7.01, -2.145, 10.949], [-18.681, -6.644, 10.968], [-4.795, 0.739, 10.819], [-16.469, -3.742, 10.826], [-10.625, -1.525, 10.826], [-22.28, -6.005, 10.818], [-2.547, 3.63, 10.962], [-14.203, -0.86, 10.955], [-11.024, -3.255, 11.063], [-22.699, -7.735, 11.041], [-6.248, 1.764, 11.029], [-17.948, -2.754, 11.072], [-5.407, -0.474, 12.002], [-17.086, -4.959, 12.003], [-11.899, -1.041, 12.001], [-23.551, -5.518, 11.999], [-4.048, 1.617, 12.244], [-15.73, -2.859, 12.241], [-23.217, -8.897, 12.293], [-11.575, -4.433, 12.301], [-7.426, 2.253, 12.277], [-19.126, -2.217, 12.317], [-9.497, -1.659, 12.273], [-21.137, -6.17, 12.229], [-8.003, 0.49, 12.405], [-19.788, -3.946, 12.571], [-1.529, 0.949, 12.511], [-13.188, -3.531, 12.469], [-2.366, 3.298, 13.507], [-14.05, -1.225, 13.512], [-7.104, -1.827, 13.485], [-18.806, -6.225, 13.535], [-10.908, -3.624, 13.628], [-22.536, -8.07, 13.602], [-8.474, -0.834, 13.353], [-20.253, -5.342, 13.424], [-2.794, 1.661, 13.391], [-14.464, -2.87, 13.379], [-6.384, 2.076, 13.598], [-18.081, -2.375, 13.635], [-3.177, 0.907, 14.797], [-14.813, -3.762, 14.704], [-9.148, -0.377, 14.776], [-21.163, -5.078, 14.765], [-15.746, -0.774, 17.37], [-15.308, 1.995, 17.372], [-18.345, -1.752, 17.36], [-17.924, 0.987, 17.37], [-20.917, -2.74, 17.369], [-20.491, -0.004, 17.369], [-23.538, -3.749, 17.363], [-23.091, -1.007, 17.348], [-26.106, -4.747, 17.366], [-25.685, -2.003, 17.361], [-28.715, -5.752, 17.37], [-28.278, -3.002, 17.354], [-31.296, -6.728, 17.364], [-30.877, -4.0, 17.364], [-33.907, -7.729, 17.373], [-33.462, -4.989, 17.357], [-36.485, -8.723, 17.361], [-36.063, -5.983, 17.372], [-17.336, -0.51, 19.437], [-16.904, 2.232, 19.439], [-19.926, -1.505, 19.436], [-19.491, 1.236, 19.436], [-22.52, -2.498, 19.428], [-22.086, 0.236, 19.435], [-25.108, -3.497, 19.434], [-24.672, -0.76, 19.43], [-27.7, -4.496, 19.433], [-27.269, -1.76, 19.431], [-30.295, -5.49, 19.436], [-29.856, -2.753, 19.434], [-32.884, -6.482, 19.432], [-32.452, -3.75, 19.433], [-35.476, -7.481, 19.438], [-35.042, -4.74, 19.44], [-14.746, 0.486, 19.439], [-37.635, -5.738, 19.438], [-15.756, -0.757, 21.611], [-15.322, 1.982, 21.611], [-18.347, -1.753, 21.611], [-17.913, 0.986, 21.611], [-20.938, -2.749, 21.611], [-20.504, -0.01, 21.611], [-23.529, -3.745, 21.611], [-23.095, -1.006, 21.611], [-26.12, -4.741, 21.611], [-25.686, -2.002, 21.611], [-28.711, -5.737, 21.611], [-28.277, -2.998, 21.611], [-31.302, -6.733, 21.611], [-30.868, -3.994, 21.611], [-33.893, -7.729, 21.611], [-33.459, -4.99, 21.611], [-36.484, -8.725, 21.611], [-36.05, -5.986, 21.611], [-17.338, -0.508, 23.767], [-16.904, 2.23, 23.767], [-19.93, -1.504, 23.767], [-19.495, 1.234, 23.767], [-22.52, -2.5, 23.767], [-22.086, 0.238, 23.767], [-25.112, -3.496, 23.767], [-24.677, -0.757, 23.767], [-27.703, -4.492, 23.767], [-27.268, -1.753, 23.767], [-30.294, -5.488, 23.767], [-29.86, -2.749, 23.767], [-32.885, -6.484, 23.767], [-32.45, -3.745, 23.767], [-35.476, -7.48, 23.767], [-35.042, -4.741, 23.767], [-14.747, 0.488, 23.767], [-37.633, -5.737, 23.767]]}, "structure_relaxed_by_DFT": {"cell_angstrom": [[-1.723, 4.482, 0.0], [-23.319, -8.964, 0.0], [0.0, 0.0, 29.267]], "elements": ["F", "F", "F", "F", "F", "F", "Al", "Al", "Al", "Al", "F", "F", "F", "F", "F", "F", "F", "F", "F", "F", "F", "F", "Al", "Al", "Al", "Al", "F", "F", "F", "F", "F", "F", "F", "F", "F", "F", "F", "F", "Al", "Al", "Al", "Al", "F", "F", "F", "F", "F", "F", "F", "F", "F", "F", "F", "F", "Al", "Al", "Al", "Al", "F", "F", "F", "F", "F", "F", "F", "F", "F", "F", "F", "F", "Al", "Al", "Al", "Al", "F", "F", "F", "F", "F", "F", "F", "F", "F", "F", "F", "F", "Al", "Al", "Al", "Al", "F", "F", "F", "F", "F", "F", "Os", "Os", "Os", "Os", "Os", "Os", "Os", "Os", "Os", "Os", "Os", "Os", "Os", "Os", "Os", "Os", "Os", "Os", "Os", "Os", "Os", "Os", "Os", "Os", "Os", "Os", "Os", "Os", "Os", "Os", "Os", "Os", "Os", "Os", "Os", "Os", "Os", "Os", "Os", "Os", "Os", "Os", "Os", "Os", "Os", "Os", "Os", "Os", "Os", "Os", "Os", "Os", "Os", "Os", "Os", "Os", "Os", "Os", "Os", "Os", "Os", "Os", "Os", "Os", "Os", "Os", "Os", "Os", "Os", "Os", "Os", "Os"], "positions_angstrom": [[-9.545, -3.097, 5.5], [-21.205, -7.579, 5.5], [-5.054, 2.615, 5.503], [-16.714, -1.867, 5.503], [-7.877, 0.176, 6.797], [-19.537, -4.306, 6.797], [-4.026, -1.445, 6.904], [-15.685, -5.927, 6.904], [-11.508, 0.614, 6.903], [-23.168, -3.868, 6.903], [-1.625, 1.316, 6.797], [-13.285, -3.166, 6.797], [-11.884, -1.04, 6.922], [-23.544, -5.522, 6.922], [-5.413, -0.468, 6.921], [-17.072, -4.95, 6.921], [-6.192, 1.727, 7.905], [-17.852, -2.755, 7.905], [-10.993, -3.19, 7.902], [-22.653, -7.672, 7.902], [-3.051, -0.632, 8.058], [-14.711, -5.113, 8.058], [-0.953, 2.166, 8.077], [-12.613, -2.316, 8.077], [-6.809, -0.006, 8.078], [-18.469, -4.488, 8.078], [-10.241, 0.665, 8.059], [-21.901, -3.817, 8.059], [-7.124, -1.751, 8.369], [-18.784, -6.233, 8.369], [-2.355, 3.25, 8.37], [-14.015, -1.231, 8.37], [-1.512, 0.986, 9.309], [-13.172, -3.496, 9.309], [-8.015, 0.495, 9.309], [-19.675, -3.987, 9.309], [-11.724, -1.414, 9.477], [-23.383, -5.896, 9.477], [-7.773, -2.988, 9.477], [-19.433, -7.47, 9.477], [-1.943, -0.747, 9.477], [-13.603, -5.229, 9.477], [-5.545, -0.08, 9.477], [-17.205, -4.562, 9.477], [-4.12, 2.014, 9.749], [-15.78, -2.468, 9.749], [-9.263, -2.014, 9.749], [-20.922, -6.496, 9.749], [-10.154, 0.206, 10.582], [-21.82, -4.273, 10.576], [-3.292, -0.232, 10.579], [-14.959, -4.716, 10.579], [-6.999, -2.164, 10.923], [-18.67, -6.668, 10.947], [-4.796, 0.742, 10.838], [-16.47, -3.742, 10.847], [-10.626, -1.53, 10.847], [-22.278, -6.004, 10.841], [-2.554, 3.655, 10.942], [-14.208, -0.839, 10.93], [-11.037, -3.254, 11.054], [-22.711, -7.728, 11.038], [-6.254, 1.756, 11.015], [-17.956, -2.768, 11.067], [-5.416, -0.484, 11.977], [-17.09, -4.975, 11.982], [-11.913, -1.038, 11.979], [-23.566, -5.512, 11.977], [-4.015, 1.6, 12.231], [-15.697, -2.87, 12.222], [-23.227, -8.891, 12.311], [-11.59, -4.437, 12.315], [-7.432, 2.245, 12.282], [-19.133, -2.229, 12.336], [-9.485, -1.63, 12.261], [-21.123, -6.123, 12.223], [-8.002, 0.486, 12.424], [-19.804, -3.946, 12.618], [-1.535, 0.948, 12.55], [-13.196, -3.54, 12.499], [-2.364, 3.292, 13.477], [-14.049, -1.248, 13.474], [-7.108, -1.818, 13.444], [-18.809, -6.214, 13.5], [-10.88, -3.604, 13.586], [-22.499, -8.045, 13.562], [-8.487, -0.829, 13.394], [-20.265, -5.342, 13.489], [-2.806, 1.656, 13.441], [-14.479, -2.895, 13.429], [-6.341, 2.083, 13.546], [-18.038, -2.381, 13.595], [-3.267, 0.871, 14.794], [-14.912, -3.909, 14.631], [-9.237, -0.331, 14.748], [-21.27, -5.118, 14.762], [-15.748, -0.773, 17.357], [-15.313, 1.995, 17.357], [-18.366, -1.762, 17.346], [-17.933, 0.987, 17.355], [-20.919, -2.736, 17.352], [-20.494, -0.006, 17.351], [-23.559, -3.754, 17.347], [-23.096, -1.007, 17.34], [-26.104, -4.745, 17.351], [-25.698, -2.01, 17.35], [-28.733, -5.757, 17.358], [-28.279, -3.008, 17.347], [-31.3, -6.728, 17.349], [-30.893, -4.006, 17.354], [-33.917, -7.73, 17.361], [-33.466, -4.994, 17.352], [-36.492, -8.728, 17.347], [-36.082, -5.994, 17.359], [-17.346, -0.508, 19.42], [-16.912, 2.232, 19.417], [-19.937, -1.507, 19.42], [-19.501, 1.233, 19.417], [-22.526, -2.503, 19.41], [-22.091, 0.242, 19.415], [-25.117, -3.499, 19.421], [-24.687, -0.757, 19.411], [-27.708, -4.499, 19.42], [-27.275, -1.756, 19.411], [-30.302, -5.491, 19.423], [-29.87, -2.75, 19.414], [-32.893, -6.487, 19.416], [-32.458, -3.747, 19.416], [-35.483, -7.481, 19.422], [-35.055, -4.739, 19.422], [-14.756, 0.487, 19.423], [-37.642, -5.74, 19.42], [-15.761, -0.764, 21.544], [-15.327, 1.975, 21.544], [-18.352, -1.76, 21.544], [-17.918, 0.979, 21.544], [-20.943, -2.756, 21.544], [-20.509, -0.017, 21.544], [-23.534, -3.752, 21.544], [-23.1, -1.013, 21.544], [-26.125, -4.748, 21.544], [-25.691, -2.009, 21.544], [-28.716, -5.744, 21.544], [-28.282, -3.005, 21.544], [-31.308, -6.74, 21.544], [-30.873, -4.001, 21.544], [-33.898, -7.736, 21.544], [-33.464, -4.997, 21.544], [-36.49, -8.732, 21.544], [-36.055, -5.993, 21.544], [-17.344, -0.515, 23.699], [-16.91, 2.224, 23.699], [-19.935, -1.511, 23.699], [-19.501, 1.228, 23.699], [-22.526, -2.507, 23.699], [-22.092, 0.232, 23.699], [-25.117, -3.503, 23.699], [-24.683, -0.764, 23.699], [-27.708, -4.499, 23.699], [-27.274, -1.76, 23.699], [-30.299, -5.495, 23.699], [-29.865, -2.756, 23.699], [-32.89, -6.491, 23.699], [-32.456, -3.752, 23.699], [-35.481, -7.487, 23.699], [-35.047, -4.748, 23.699], [-14.753, 0.481, 23.699], [-37.638, -5.744, 23.699]]}, "run_times": ["search of a film's placings with PET-MAD (168 atoms): 189 s on 16 vCPUs (AMD EPYC).", "r²SCAN+rVV10 relaxation of a slab, 5 runs (72 to 168 atoms): 82 to 467 s each on 16 vCPUs (AMD EPYC, Intel Xeon).", "r²SCAN+rVV10 levels of a slab (168 atoms): 78 s on 16 vCPUs (AMD EPYC)."]}